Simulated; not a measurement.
{"formula": "Cs2KSn2F7", "space_group": "C2/m", "property": "band gap", "method": {"name": "HSE06, without phonons or spin–orbit coupling, but for the values that name the coupling", "program": "dft"}, "notes": ["The change that spin–orbit coupling makes to the gap is from HSE06 made self-consistent with it.", "Coordinates of k are in the reciprocal axes of the conventional cell."], "values": {"band_gap_eV": 4.27, "gap_type": "indirect", "valence_top_at": "zone-boundary point k = (1, 0, 0)", "conduction_bottom_at": "Γ", "least_direct_gap_eV": 4.52, "least_direct_gap_at": "zone-boundary point k = (1, 0, −0.5)", "band_gap_with_spin_orbit_eV": 4.27, "least_direct_gap_with_spin_orbit_eV": 4.5}, "structure": {"cell": {"a": 7.14, "b": 6.742, "c": 11.414, "beta": 99.83}, "sites": [["Cs", "4i", 0.1692, 0, 0.3616], ["K", "2a", 0, 0, 0], ["Sn", "4i", 0.4118, 0, 0.8049], ["F", "2b", 0, 0.5, 0], ["F", "4i", 0.221, 0, 0.6179], ["F", "8j", 0.2254, 0.2109, 0.8458]], "relaxed_in": "r²SCAN", "starting_structure": "a calculated one from the Alexandria database"}, "ground_state": {"method": "r²SCAN", "program": "dft", "energy_above_hull_meV_per_atom": 91, "band_gap_eV": 3.7, "band_gap_with_spin_orbit_eV": 3.7, "magnetic_order": "none"}, "notes_on_the_results": {"on_the_method": {"known_error": "In our tests on ten ionic halides to which it gave 4 to 6 eV, HSE06 was 1.1 to 2.6 eV narrower than the measured band gap."}}, "run_times": {"this_property": ["HSE06 single point with band energies, 2 runs (12 atoms): 12 s (16 k-points, bands at 1 k-point) and 18 s (30 k-points, bands at 4 k-points) on 16 vCPUs (Intel Xeon).", "HSE06+SOC single point with band energies (12 atoms, 16 k-points, bands at 1 k-point): 49 s on 16 vCPUs (Intel Xeon).", "Together these used 21 vCPU-minutes."]}}